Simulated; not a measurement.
{"fragment": "CH3C(CH3)N", "formula": "C3H6N", "face": "Mo(321)", "about": "Part of a network of reactions for the thermal atomic layer deposition of Mo on itself. The slab was cut from the crystal at rev-vdW-DF2's lattice (a = 3.149 Å), and is 8.2 Å thick, with its lowest 45% of atoms held. It has narrow (110) terraces, between close-packed steps. In rev-vdW-DF2's tests of this slab with Cl, CO and an adatom, a finer k-mesh than the energies' moved an energy of adsorption by up to 0.02 eV (0.9%), a wider cell (where the site was the same) by 0.010 eV (0.5%), and more held layers by 0.007 eV (0.4%), where the percentages are of those energies' mean size.", "method": "Plane-wave PAW DFT. rev-vdW-DF2 made the structures and vibrations, from starts that learned potentials proposed, and r²SCAN+rVV10, optB88-vdW and RPBE are single points on those structures. optB88-vdW is close kin to rev-vdW-DF2, so their agreement shows little, and RPBE has no dispersion, so it binds large fragments too weakly. A star marks what is adsorbed. Each fragment is alone in its cell on a clean face, where a film that grows is crowded and rough. Energies are electronic, with no zero-point energy unless they say so. The slab is Mo66, with its lowest 30 atoms held, in a cell of 1.11 nm² by 25 Å, with a dipole correction. Its k-mesh is 2×2 shifted for structures and 3×3 for energies, which are extrapolated from a Gaussian smearing of 0.2 eV. Each energy had a search for lower electronic states. rev-vdW-DF2's also tested for a magnet, and the other methods have spin only where it found one. Free molecules and solids were relaxed in rev-vdW-DF2 too, in cells and meshes of their own, and each method has one cutoff for them and the slab. Atoms count as bonded within 1.22 times the sum of their covalent radii plus 0.1 Å, and hollows of different stacking aren't told apart. Wavenumbers are with the slab held still, so by the reduced mass the stretch of a bond to one of its atoms is too low, by up to about half where that atom is much the lighter.", "search": "The learned potential PET-MAD relaxed 112 starts, which were made by docking it at random sites. It then tried 64 changes to the lowest. Another learned potential relaxed 144 more starts. DFT relaxed 5 of the proposed structures.", "known_errors": ["Against 9 binding energies of H, O and small molecules on Ru, Rh and Ir, derived from measurements, the mean absolute error was 0.33 eV (29% of the mean size) in rev-vdW-DF2, 0.49 (43%) in r²SCAN+rVV10, 0.33 (29%) in optB88-vdW and 0.29 (25%) in RPBE. In rev-vdW-DF2, all of them were too strong. RPBE's error is mostly that of NH₃ and two alkanes, which it binds too weakly or not at all. In rev-vdW-DF2, 7 differences between them of over 0.2 eV (0.61 on average) were 25% off, and 100% had the right sign. So rev-vdW-DF2 missed our pass mark (0.2 eV and 25%, with differences under 50% off and 85% right in sign). Trends between faces are barely tested. No measured case had a halogen, a precursor or a large ligand, or was on Mo or a compound.", "A random 75 early fragments were searched again, about three times as hard and from another seed. In rev-vdW-DF2 that found a state over 0.1 eV lower (3% of a mean formation energy) in 6 of them, by at most 0.8 eV. The larger ones among them had had about 50 to 65 starts on PET-MAD, where later ones have 112."], "formation_energy_eV": {"reaction": "3 CH4(g) + NH3(g) → CH3C(CH3)N* + 4.5 H2(g)", "rev-vdW-DF2": 0.78, "r²SCAN+rVV10": 1.01, "optB88-vdW": 0.75, "RPBE": 2.28, "range": "1.53 eV, 127% of their mean size (0.26 eV without RPBE)", "signs": "agree"}, "in_rev-vdW-DF2": {"bonded": "C to 1 Mo; N to 3 Mo", "bonds_to_the_slab_Å": {"C5–Mo(s)": [2.34], "N10–Mo(s)": [2.06, 2.09, 2.21]}, "own_bonds_Å": {"C1–C5": 1.51, "C5–C6": 1.51, "C5–N10": 1.38}, "bader_charge_e": -1.0, "bader_charges_e": {"C1": 0.02, "C5": 0.28, "C6": 0.02, "N10": -1.27}, "work_function_eV": {"clean": 4.45, "with_it": 4.18}, "d_band_centre_of_the_bonded_atoms_when_clean_eV": -0.17, "largest_move_of_a_slab_atom_Å": 0.18, "wavenumbers_cm-1": "82 116 141 211 222 238 269 328 405 515 549 789 905 947 979 1029 1163 1267 1334 1344 1362 1407 1410 1426 2763 2875 2889 2934 2997 2999", "poses_and_their_eV_above_it_on_the_structures_mesh": [["C to 1 Mo (×2); C to 2 Mo; H to 1 Mo; N to 3 Mo", -0.04], ["C to 1 Mo; N to 3 Mo", 0.0], ["C to 1 Mo; N to 3 Mo", 0.04], ["C to 1 Mo; H to 1 Mo; N to 3 Mo", 0.05], ["N to 2 Mo", 0.12]], "structure_Å": "C1 0.00 0.00 2.46; H2 0.31 0.18 3.51; H3 -0.35 0.96 2.04; H4 -0.84 -0.70 2.46; C5 1.16 -0.56 1.66; C6 1.69 -1.86 2.20; H7 2.52 -2.29 1.59; H8 2.13 -1.71 3.21; H9 0.90 -2.62 2.27; N10 2.07 0.32 1.10; Mo(s) 0.94 -0.41 -0.66; Mo(s) 1.86 2.10 0.08; Mo(s) 3.84 0.04 0.02"}, "run_times": ["a search for a fragment's poses with the learned potential PET-MAD (76 atoms): 363 s on 16 vCPUs (AMD EPYC).", "relaxations with a learned potential, and not DFT (76 atoms): 26 s on one shared H100.", "rev-vdW-DF2 relaxation of a slab, 6 runs (66 to 76 atoms): 29 to 361 s each on 16 vCPUs (AMD EPYC, Intel Xeon).", "rev-vdW-DF2 single point on a slab, with a search for lower electronic states, 4 runs (66 to 76 atoms): 16 to 1,102 s each on 16 vCPUs (AMD EPYC, Intel Xeon).", "r²SCAN+rVV10 single point on a slab, with a search for lower electronic states, 2 runs (66 to 76 atoms): 117 to 341 s each on 16 vCPUs (AMD EPYC).", "optB88-vdW single point on a slab, with a search for lower electronic states, 2 runs (66 to 76 atoms): 36 to 72 s each on 16 vCPUs (AMD EPYC).", "RPBE single point on a slab, with a search for lower electronic states, 2 runs (66 to 76 atoms): 34 to 52 s each on 16 vCPUs (AMD EPYC).", "rev-vdW-DF2 force constants of an adsorbate by finite differences in the DFT code, 2 runs (76 atoms): 423 to 635 s each on 16 vCPUs (AMD EPYC)."]}